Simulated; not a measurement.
{"formula": "InICl2", "space_group": "P-1", "property": "Bader charges", "method": {"name": "r²SCAN+rVV10, with Bader's analysis of the density", "program": "our DFT code", "known_error": "In our tests on over 100 crystals, our DFT code's and VASP's mean charges of an element differed by 0.01 e in the median, and by about 0.3 e at most, in perchlorates, where our DFT code's match a calculation with all the electrons."}, "notes": ["A Bader charge is not an oxidation state: in a salt it's usually smaller, and in an alloy it also counts how the atoms share the space.", "Our own script averages the atoms' charges, and gives any maximum of the density on a bond between two like atoms of a non-metal or metalloid to those atoms.", "The values leave out spin–orbit coupling.", "The remaining notes are on the crystal's structure and ground state.", "The gap of a halide in r²SCAN+rVV10 is typically 25 to 35% too narrow, by our tests.", "With spin–orbit coupling a gap in r²SCAN+rVV10 is usually too narrow, so it needn't be nearer the real one than the gap without."], "structure": {"cell": {"a": 6.438, "b": 6.844, "c": 7.553, "alpha": 62.76, "beta": 65.23, "gamma": 62.14}, "sites": [["In", "2i", 0.1676, 0.1652, -0.0004], ["I", "2i", 0.2507, 0.5984, 0.7362], ["Cl", "2i", 0.0703, 0.7871, 0.2242], ["Cl", "2i", 0.4427, 0.0539, 0.2199]], "relaxed_in": "r²SCAN+rVV10", "starting_structure": "a calculated one from the Open Quantum Materials Database"}, "values": {"mean_charges_e": {"In": 1.56, "I": -0.35, "Cl": -0.61}, "mean_basin_volumes_Å3": {"In": 14.9, "I": 45.7, "Cl": 31.8}}, "ground_state": {"method": "r²SCAN+rVV10", "program": "our DFT code", "energy_above_hull_meV_per_atom": 9, "magnetic_order": "none"}, "run_times": {"this_property": ["Our DFT code, r²SCAN+rVV10 single point with Bader charges (8 atoms, 180 k-points): 9 s on 16 vCPUs (Intel Xeon)."]}}